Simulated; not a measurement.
{"formula": "RbMgPO4", "space_group": "Pnma", "property": "phonon spectrum", "method": {"name": "harmonic phonons by finite displacements in r²SCAN", "program": "Our DFT code for the forces and phonopy 4.13 for the interpolation, with our own scripts for the force constants and sums", "known_error": "In our tests of r²SCAN, 11 of 136 crystals with a measured structure had an imaginary mode, and in 7 crystals whose lowest mode was at 20i to 73i cm⁻¹, VASP's lay within 9 cm⁻¹ of it."}, "notes": ["The force constants are from frozen waves at 8 distinct wavevectors, on a superlattice that is at least 11 Å across.", "The LO–TO splitting is from Born charges and ε∞ found by perturbation theory in our DFT code with r²SCAN.", "The optical frequencies at Γ are without the shift of the longitudinal modes.", "The zone's boundary is listed only where a wave doubles the cell.", "The dispersion's lines are in the reciprocal axes of the conventional cell, and run from Γ up to the wave that doubles the primitive cell. A point with * is interpolated, which is least sure for the lowest branches, and can make a real mode imaginary. At ζ = 0 the longitudinal modes have their shift for that direction.", "A negative frequency is an imaginary one.", "Wavevectors q are in the reciprocal axes of the conventional cell.", "The remaining notes are on the crystal's structure and ground state.", "A real form can lie above another if it is made at high pressure or temperature. DFT can also misrank two forms, as r²SCAN puts rutile above anatase, and hcp Co above bcc.", "The gap in r²SCAN is typically 20 to 30% too narrow, by our tests."], "caution": "Some of these results are doubtful; see the notes after them.", "structure": {"cell": {"a": 8.652, "b": 5.536, "c": 9.628}, "sites": [["Rb", "4c", 0.0269, 0.25, 0.1825], ["Mg", "4c", 0.33, 0.25, 0.8971], ["P", "4c", 0.2232, 0.25, 0.56], ["O", "4c", 0.0487, 0.25, 0.5812], ["O", "4c", 0.3091, 0.25, 0.6992], ["O", "8d", 0.2262, 0.5247, -0.023]], "relaxed_in": "r²SCAN", "starting_structure": "a calculated one from the Materials Project"}, "values": {"has_imaginary_modes": true, "most_imaginary_frequency_cm-1": -41, "most_imaginary_at": "Γ", "highest_frequency_cm-1": 1196, "optical_frequencies_at_gamma_cm-1": [-41, -32, 11, 15, 38, 53, 57, 60, 60, 66, 68, 71, 72, 75, 76, 77, 89, 94, 99, 100, 105, 112, 113, 132, 136, 138, 143, 168, 173, 185, 187, 245, 271, 340, 340, 346, 348, 352, 358, 370, 372, 378, 380, 383, 398, 434, 434, 449, 458, 460, 471, 472, 472, 575, 581, 583, 585, 587, 587, 593, 594, 620, 634, 670, 688, 1013, 1019, 1023, 1028, 1029, 1031, 1032, 1033, 1073, 1074, 1097, 1106, 1122, 1156, 1156, 1168], "highest_longitudinal_frequency_at_gamma_cm-1": 1196, "frequencies_at_zone_boundary_cm-1": {"q = (1/2, 0, 0)": [-37, -37, 29, 29, 40, 40, 40, 40, 44, 44, 63, 63, 65, 65, 73, 73, 81, 81, 89, 89, 92, 92, 101, 101, 108, 108, 125, 125, 135, 135, 172, 172, 193, 193, 256, 256, 343, 343, 344, 344, 361, 361, 367, 367, 377, 377, 407, 407, 426, 426, 460, 460, 471, 471, 478, 478, 581, 581, 583, 583, 585, 585, 593, 593, 637, 637, 677, 677, 1016, 1016, 1026, 1026, 1029, 1029, 1033, 1033, 1074, 1074, 1100, 1100, 1158, 1158, 1182, 1182], "q = (0, 1/2, 1/2)": [-32, -32, 24, 24, 48, 48, 54, 54, 61, 61, 64, 64, 70, 70, 76, 76, 81, 81, 108, 108, 118, 118, 120, 120, 142, 142, 150, 150, 176, 176, 177, 177, 253, 253, 257, 257, 340, 340, 340, 340, 350, 350, 358, 358, 370, 370, 394, 394, 432, 432, 434, 434, 476, 476, 482, 482, 569, 569, 575, 575, 594, 594, 596, 596, 653, 653, 657, 657, 1015, 1015, 1015, 1015, 1059, 1059, 1062, 1062, 1089, 1089, 1101, 1101, 1130, 1130, 1158, 1158], "q = (0, 0, 1/2)": [-13, -13, 33, 33, 47, 47, 56, 56, 60, 60, 65, 65, 71, 71, 76, 76, 86, 86, 86, 86, 99, 99, 112, 112, 128, 128, 132, 132, 148, 148, 148, 148, 173, 173, 228, 228, 344, 344, 350, 350, 363, 363, 366, 366, 386, 386, 412, 412, 425, 425, 459, 459, 472, 472, 479, 479, 581, 581, 582, 582, 586, 586, 590, 590, 628, 628, 679, 679, 1018, 1018, 1026, 1026, 1030, 1030, 1032, 1032, 1083, 1083, 1117, 1117, 1151, 1151, 1163, 1163], "q = (1/2, 1/2, 1/2)": [17, 17, 17, 17, 50, 50, 50, 50, 62, 62, 62, 62, 72, 72, 72, 72, 87, 87, 87, 87, 116, 116, 116, 116, 143, 143, 143, 143, 178, 178, 178, 178, 257, 257, 257, 257, 340, 340, 340, 340, 354, 354, 354, 354, 382, 382, 382, 382, 432, 432, 432, 432, 484, 484, 484, 484, 575, 575, 575, 575, 595, 595, 595, 595, 651, 651, 651, 651, 1015, 1015, 1015, 1015, 1059, 1059, 1059, 1059, 1086, 1086, 1086, 1086, 1153, 1153, 1153, 1153], "q = (0, 1/2, 0)": [25, 25, 47, 47, 55, 55, 66, 66, 68, 68, 72, 72, 80, 80, 84, 84, 97, 97, 113, 113, 120, 120, 122, 122, 137, 137, 139, 139, 170, 170, 171, 171, 236, 236, 244, 244, 337, 337, 346, 346, 357, 357, 359, 359, 376, 376, 393, 393, 432, 432, 433, 433, 475, 475, 485, 485, 563, 563, 565, 565, 597, 597, 607, 607, 654, 654, 655, 655, 1015, 1015, 1015, 1015, 1060, 1060, 1069, 1069, 1083, 1083, 1101, 1101, 1130, 1130, 1157, 1157], "q = (1/2, 0, 1/2)": [38, 38, 42, 42, 51, 51, 55, 55, 58, 58, 65, 65, 72, 72, 73, 73, 84, 84, 87, 87, 90, 90, 108, 108, 129, 129, 131, 131, 141, 141, 149, 149, 168, 168, 229, 229, 349, 349, 351, 351, 363, 363, 365, 365, 389, 389, 395, 395, 438, 438, 460, 460, 471, 471, 479, 479, 584, 584, 584, 584, 584, 584, 587, 587, 641, 641, 671, 671, 1020, 1020, 1024, 1024, 1030, 1030, 1033, 1033, 1082, 1082, 1096, 1096, 1156, 1156, 1180, 1180], "q = (1/2, 1/2, 0)": [38, 38, 38, 38, 57, 57, 57, 57, 69, 69, 69, 69, 82, 82, 82, 82, 103, 103, 103, 103, 118, 118, 118, 118, 142, 142, 142, 142, 165, 165, 165, 165, 242, 242, 242, 242, 342, 342, 342, 342, 359, 359, 359, 359, 386, 386, 386, 386, 431, 431, 431, 431, 484, 484, 484, 484, 566, 566, 566, 566, 602, 602, 602, 602, 651, 651, 651, 651, 1016, 1016, 1016, 1016, 1063, 1063, 1063, 1063, 1084, 1084, 1084, 1084, 1152, 1152, 1152, 1152]}, "dispersion_cm-1": {"(ζ, 0, 0)": {"ζ = 0": [-41, -32, 0, 0, 0, 11, 15, 38, 54, 57, 60, 60, 66, 68, 71, 72, 75, 76, 77, 89, 99, 100, 105, 112, 113, 114, 132, 136, 138, 143, 168, 173, 185, 187, 249, 271, 340, 346, 348, 350, 352, 358, 370, 372, 378, 380, 383, 398, 434, 434, 458, 460, 471, 472, 472, 479, 575, 581, 583, 585, 587, 588, 593, 594, 620, 650, 670, 688, 1013, 1019, 1023, 1029, 1029, 1031, 1032, 1033, 1073, 1074, 1106, 1122, 1135, 1156, 1168, 1196], "ζ = 1/4*": [-40, -34, -9, 21, 24, 25, 29, 40, 56, 56, 58, 60, 62, 69, 69, 74, 77, 80, 82, 88, 95, 100, 102, 109, 110, 115, 122, 133, 135, 140, 170, 173, 190, 190, 250, 265, 341, 344, 344, 349, 356, 362, 365, 371, 377, 378, 396, 402, 429, 432, 459, 460, 471, 472, 475, 478, 576, 582, 583, 585, 586, 587, 593, 594, 625, 646, 672, 684, 1014, 1018, 1024, 1028, 1029, 1030, 1032, 1033, 1074, 1074, 1101, 1110, 1147, 1164, 1167, 1193], "ζ = 1/2": [-37, -37, 29, 29, 40, 40, 40, 40, 44, 44, 63, 63, 65, 65, 73, 73, 81, 81, 89, 89, 92, 92, 101, 101, 108, 108, 125, 125, 135, 135, 172, 172, 193, 193, 256, 256, 343, 343, 344, 344, 361, 361, 367, 367, 377, 377, 407, 407, 426, 426, 460, 460, 471, 471, 478, 478, 581, 581, 583, 583, 585, 585, 593, 593, 637, 637, 677, 677, 1016, 1016, 1026, 1026, 1029, 1029, 1033, 1033, 1074, 1074, 1100, 1100, 1158, 1158, 1182, 1182]}, "(0, ζ, 0)": {"ζ = 0": [-41, -32, 0, 0, 0, 11, 15, 38, 53, 57, 60, 60, 66, 71, 72, 75, 76, 77, 89, 94, 99, 100, 105, 105, 112, 113, 132, 138, 142, 143, 168, 173, 185, 187, 245, 271, 340, 340, 346, 348, 352, 370, 372, 378, 378, 380, 383, 398, 434, 434, 449, 458, 471, 472, 472, 502, 575, 582, 583, 585, 587, 587, 593, 594, 620, 634, 670, 688, 1013, 1019, 1023, 1028, 1031, 1032, 1033, 1073, 1074, 1097, 1106, 1109, 1122, 1156, 1156, 1168], "ζ = 1/4*": [-3, 28, 32, 35, 41, 53, 54, 55, 56, 65, 67, 70, 71, 74, 76, 84, 92, 94, 98, 102, 109, 113, 114, 122, 122, 139, 139, 143, 144, 168, 173, 182, 188, 203, 226, 250, 341, 342, 344, 349, 357, 366, 369, 369, 381, 381, 388, 391, 426, 433, 440, 456, 468, 476, 478, 495, 559, 561, 575, 577, 593, 597, 597, 612, 634, 639, 665, 677, 1014, 1015, 1017, 1020, 1048, 1051, 1052, 1073, 1073, 1097, 1098, 1108, 1122, 1145, 1155, 1163], "ζ = 1/2": [25, 25, 47, 47, 55, 55, 66, 66, 68, 68, 72, 72, 80, 80, 84, 84, 97, 97, 113, 113, 120, 120, 122, 122, 137, 137, 139, 139, 170, 170, 171, 171, 236, 236, 244, 244, 337, 337, 346, 346, 357, 357, 359, 359, 376, 376, 393, 393, 432, 432, 433, 433, 475, 475, 485, 485, 563, 563, 565, 565, 597, 597, 607, 607, 654, 654, 655, 655, 1015, 1015, 1015, 1015, 1060, 1060, 1069, 1069, 1083, 1083, 1101, 1101, 1130, 1130, 1157, 1157]}, "(0, 0, ζ)": {"ζ = 0": [-41, -32, 0, 0, 0, 11, 15, 38, 53, 60, 60, 62, 68, 71, 72, 75, 76, 77, 86, 89, 94, 100, 104, 105, 112, 113, 132, 136, 140, 143, 168, 173, 185, 187, 245, 271, 340, 340, 346, 348, 352, 358, 370, 372, 380, 380, 398, 416, 434, 434, 449, 458, 460, 471, 472, 499, 575, 581, 583, 585, 587, 587, 593, 595, 621, 634, 670, 688, 1013, 1023, 1024, 1028, 1029, 1031, 1032, 1033, 1074, 1097, 1106, 1122, 1147, 1156, 1158, 1168], "ζ = 1/4*": [-23, 6, 14, 25, 31, 37, 43, 52, 56, 59, 59, 61, 69, 70, 72, 75, 76, 84, 88, 91, 96, 102, 105, 112, 113, 113, 129, 138, 140, 143, 156, 165, 176, 199, 220, 258, 340, 343, 347, 355, 356, 356, 370, 374, 378, 385, 403, 415, 426, 432, 458, 459, 461, 471, 472, 493, 576, 582, 583, 586, 587, 588, 588, 594, 623, 632, 673, 685, 1014, 1022, 1025, 1028, 1029, 1031, 1032, 1033, 1076, 1091, 1111, 1121, 1148, 1155, 1159, 1166], "ζ = 1/2": [-13, -13, 33, 33, 47, 47, 56, 56, 60, 60, 65, 65, 71, 71, 76, 76, 86, 86, 86, 86, 99, 99, 112, 112, 128, 128, 132, 132, 148, 148, 148, 148, 173, 173, 228, 228, 344, 344, 350, 350, 363, 363, 366, 366, 386, 386, 412, 412, 425, 425, 459, 459, 472, 472, 479, 479, 581, 581, 582, 582, 586, 586, 590, 590, 628, 628, 679, 679, 1018, 1018, 1026, 1026, 1030, 1030, 1032, 1032, 1083, 1083, 1117, 1117, 1151, 1151, 1163, 1163]}}, "density_of_states": {"bin_width_cm-1": 100, "percent_of_modes": [23, 16, 4, 14, 10, 8, 6, 0, 0, 0, 13, 6], "percent_imaginary": 0.7}, "mean_frequency_cm-1": null, "zero_point_energy_meV_per_atom": null, "vibrational_entropy_J_per_K_mol_atoms": null, "isochoric_heat_capacity_J_per_K_mol_atoms": null}, "ground_state": {"method": "r²SCAN", "program": "our DFT code", "energy_above_hull_meV_per_atom": 13, "magnetic_order": "none"}, "notes_on_the_results": {"notes": ["There are imaginary modes at 4 of the 8 wavevectors that were calculated. The lowest calculated mode is 41i cm⁻¹ at Γ. It has 88% of its kinetic energy on O and 11% on Rb. O moves furthest. So the crystal would distort at 0 K, unless zero-point motion prevents it. Heat can make such a structure stable, which harmonic phonons can't show.", "The sums over the modes don't count as values, since they need every mode to be real. With every imaginary mode, which is 0.7% of all, taken as a real one of the same size, the sums over the zone give a mean frequency of 433 cm⁻¹, a zero-point energy of 80.5 meV per atom, and at 298 K an entropy of 24.0 and a heat capacity of 17.3 J/(K·mol of atoms). The lowest gap in the spectrum runs from 271 to 335 cm⁻¹.", "The remaining notes are on the crystal's structure and ground state.", "The crystal's relaxation moved far from the starting structure.", "The crystal lies 13 meV per atom above another structure of this formula, one from the Materials Project in space group Pna2_1."]}, "run_times": {"this_property": ["Our DFT code, r²SCAN single point (28 atoms, 32 k-points): 30 s on 4 vCPUs (AMD EPYC).", "Our DFT code, r²SCAN single point, 109 runs: from 8 s (28 atoms, 32 k-points) to 26 s (56 atoms, 16 k-points) on 16 vCPUs, summing to 32 min.", "Our DFT code, r²SCAN DFPT permittivity and Born charges with their ground state (28 atoms, 24 k-points, further k-points of its own for the field's response): 23 s on 16 vCPUs (AMD EPYC).", "phonopy, phonon spectrum and thermal properties from given force constants (28 atoms): 13 s on 4 vCPUs (Intel Xeon).", "phonopy, phonon density of states from given force constants (28 atoms): 4 s on 4 vCPUs (Intel Xeon).", "phonopy, phonon dispersion from given force constants (28 atoms): 3 s on 4 vCPUs (Intel Xeon).", "Together these used 8.6 vCPU-hours."]}}